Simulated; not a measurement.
{"formula": "Li2CdUCl8", "space_group": "P2/m", "property": "band gap", "method": {"name": "HSE06, without phonons or spin–orbit coupling", "program": "dft", "known_error": "We have no test on such magnets, and in our tests on four magnetic dioxides of actinides HSE06 missed the measured gap by 0.3 eV on average."}, "notes": ["Spin–orbit coupling, which is left out, splits a partly filled f shell, and may change this gap markedly.", "Coordinates of k are in the reciprocal axes of the conventional cell.", "The remaining notes are on the crystal's structure and ground state.", "The ground state's moments on uranium are the spins alone, without the orbital moments that spin–orbit coupling brings. The real moments on uranium, and their order, may be quite different, or they may vanish.", "r²SCAN+U can choose the wrong magnetic order, or give one to a crystal that really has none."], "caution": "The crystal's structure or ground state is in some doubt; see the notes after the results.", "values": {"band_gap_eV": 3.15, "gap_type": "direct", "valence_top_at": "zone-boundary point k = (0.5, 0.5, 0)", "conduction_bottom_at": "zone-boundary point k = (0.5, 0.5, 0)", "least_direct_gap_eV": 3.15, "band_gap_with_spin_orbit_eV": null, "sizes_of_the_largest_moments_within_atomic_spheres_μB": {"U": 1.86}}, "structure": {"cell": {"a": 6.089, "b": 7.886, "c": 6.262, "beta": 94.04}, "sites": [["Li", "2i", 0, 0.2224, 0], ["Cd", "1g", 0.5, 0, 0.5], ["U", "1h", 0.5, 0.5, 0.5], ["Cl", "2m", 0.2242, 0, 0.1804], ["Cl", "2n", 0.2156, 0.5, 0.1703], ["Cl", "4o", 0.2711, 0.2566, 0.6767]], "relaxed_in": "r²SCAN+U (U = 1 eV on uranium)", "starting_structure": "a calculated one from the Alexandria database"}, "ground_state": {"method": "r²SCAN+U", "program": "dft", "energy_above_hull_meV_per_atom": 40, "band_gap_eV": 1.84, "band_gap_with_spin_orbit_eV": 1.71, "magnetic_order": "ferromagnetic", "kind_of_order_is_decided_in_this_method": false}, "notes_on_the_results": {"notes": ["Both edges belong to the majority spin.", "The conduction bands are as low at the zone-boundary point k = (0.5, 0, 0), to within 0.01 eV.", "HSE06 with spin–orbit coupling isn't set up here for magnets. The change that the coupling makes in r²SCAN+U would leave a gap of 3.02 eV, but what it does to this partly filled shell there needn't hold in HSE06.", "The remaining notes are on the crystal's structure and ground state.", "The magnetic order is undecided, since the lowest states are too close to rank with confidence.", "The gap depends on the order: in r²SCAN+U and on the same k-points, another state, with opposed spins and no net moment, has a gap that is 0.08 eV wider."]}, "run_times": {"this_property": ["HSE06 single point with band energies, 2 runs (12 atoms, 36 k-points, bands at 8 k-points, spin-polarised): 13 to 18 min each on 16 vCPUs (Intel Xeon).", "PBEsol+U single point, 2 runs (12 atoms, 8 k-points, spin-polarised): 10 s to 1.8 min each on 4 vCPUs (Intel Xeon).", "PBEsol+U search for the lowest filling of the orbitals (12 atoms, 8 k-points, spin-polarised, light settings): 2.5 min on 4 vCPUs (Intel Xeon).", "Together these used 8.3 vCPU-hours."]}}